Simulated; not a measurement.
{"film": "ZrAl3", "face": "D0₂₃-ZrAl₃(110)", "precursor": "ZrCl4", "co_reactants": ["Al(CH3CH(CH2)CH3)3"], "abbreviations": {"CH3CH(CH2)CH3": "isobutyl, C4H9"}, "about": "A calculated cycle of thermal atomic layer deposition (ALD), in growth on one face of the film itself, so it says nothing of nucleation on another material. Its values are calculated, and use a measurement only where they say so. The precursor and the process may never have been tried, and volatility wasn't calculated. * marks an adsorbed species, (g) a gas and (s) a solid. Formulas show which atoms are joined, and no multiple bonds.", "caveat": "In rev-vdW-DF2's tests of this slab with Cl, CO and an adatom, a finer k-mesh than the energies' moved an energy of adsorption by up to 0.03 eV (1.9%), a wider cell (where the site was the same) by 0.01 eV (0.7%), and more held layers by 0.05 eV (3.6%), where the percentages are of those energies' mean size. The film is taken to be this form of the crystal, though it may grow in another, or be amorphous.", "series": ["Thermal ALD on D0₂₃-ZrAl₃(110) with Al(CH3CH(CH2)CH3)3, in which the metal's precursor changes", "Thermal ALD on D0₂₃-ZrAl₃(110) from ZrCl4, in which the co-reactant changes", "Thermal ALD from ZrCl4 and Al(CH3CH(CH2)CH3)3, in which the film or its face changes"], "conditions": "ZrCl4 at 10 Pa for 2 s, then Al(CH3CH(CH2)CH3)3 at 100 Pa for 10 s, each followed by 5 s in vacuum.", "method": {"slab": "The slab was cut from the crystal at rev-vdW-DF2's lattice (a = 4.007, c = 17.296 Å), and is 8.6 Å thick, with its lowest 57% of atoms held and Al outermost. In rev-vdW-DF2 it had the lowest surface energy of 26 endings of 5 low-index faces that aren't polar, each in its smallest cell, at chemical potentials midway between those of the film's equilibria with its two neighbouring solids.", "dft": "Plane-wave PAW DFT in our DFT code. Each adsorbed fragment and each step was calculated alone on a slab about 11 to 14 Å wide. Learned potentials proposed poses and paths, and rev-vdW-DF2 gave the structures and the adsorbates' harmonic vibrations. r²SCAN+rVV10, optB88-vdW and RPBE are single points on those. optB88-vdW is close kin to rev-vdW-DF2, so their agreement shows little. RPBE has no dispersion, and can leave a molecule unbound on those structures, which acts as a false barrier to its landing, so its kinetics means little for bulky precursors.", "network": "The steps were listed by rule: the loss of each ligand, the scissions of small fragments, chosen transfers of H and of ligands, and the ways to volatile products. A step outside that list may be faster. A metal complex or silane that any of our cycles doses is taken only in the pose in which it lands, even where a step makes it on the face. Some have a form that is lower by 0.2 to about 2 eV, so such a step can be far too slow. A larger ligand breaks down only by the one or two routes that a rough search with the learned potential PET-MAD found easiest, and takes H in one order. That choice matters: for one Ru precursor, adding other cycles' carbon fragments cut the growth 7 to 600 times, and the precursor's own deposition thousands of times. The co-reactant by itself runs on all this cycle's steps, which depend on the precursor's ligands, so its own deposit, and whether growth counts as self-limited, can differ greatly between cycles on one face.", "rates": "Harmonic transition-state theory, on the adsorbates' own modes less a saddle's lowest, with those under 50 cm⁻¹ raised to that, and ideal gases with their full entropy. There's no tunnelling, and equivalent paths count once. Diffusion and a molecule's landing in its adsorbed state are assumed to have no barrier. An atom joins or leaves a solid, with no barrier, as a bare adatom. On a flat face a lone one usually lies well above the solid, so the last ligand may leave more easily at a real step or island. A metal atom can also do so with one of the face's O, as at a kink, and in a further run with one halogen. Either can give etching, which may or may not be real. Where DFT's layers of a compound film's own elements, or of Al or Zn, gather into islands, atoms also pass straight between those and the solids, which can speed etching as well as growth, though a step's values are a lone adatom's. Other atoms first have to leave theirs.", "simulation": "Our own mean-field rate equations, with 15 sites a nm² and nothing fitted to measurements, ran from the clean face for up to 100 cycles. Residues can go on building up for thousands, so even a growth that isn't marked as still changing may later fall, or stop. By-products never return, one with a metal, Si or B but no C or H leaves no faster than its vapour pressure in that functional allows (where it isn't also a reactant, and the calculated solids and 100 Pa of O2 can make it up; RPBE's is often many powers of ten above the others', and can give false etching), and the face keeps its structure. In a cycle, residues stay on top and block the face, and a solid that their chemical potentials favour is only noted. The precursor was also run by itself, on the steps that all its cycles on this face share, and once more with its metal's carbides, nitrides, oxides and phosphides free to grow and one atomic layer of the film within reach. Any carbon of its own can also become graphite, with no barrier, in a third such run, and in no other. In those three its own O, and its N except on a nitride, are crowded as its other fragments are. No other solid has a surface of its own, so the model can miss the growth of an oxide that ends a real window. The cycles ended sooner only where they repeated exactly, or were very slow to integrate. Any others are marked as still changing if their deposit varied by over 5% plus 0.005 atoms a nm² in the last 30, unless they swing. A swing's mean can depend on the time steps. The metal and each calculated compound of the film's two elements can grow, with no barrier to nucleation or to mixing, though a bare metal atom reaches a compound only through its pure solid, and one atomic layer of the earlier film can react in each cycle, or in the whole of a reactant's run by itself. Many windows rest on that depth. Bare foreign adatoms that are under 1e-20 a site name no solid, unless the face also holds islands of them, or bare carbon chains.", "crowding": "A fragment's binding weakens as in DFT's layers of it, or of one with the same two or more atoms other than H, and steeply beyond the densest, which a small cell can make too sharp for a large ligand. Any other, and NH3, is raised by the layer's spreading pressure times its van der Waals footprint, and if it's volatile by at most its binding. Any attraction in DFT's layers is left out, unless single atoms gather into islands. A gas with a calculated vapour pressure counts as volatile above 1e-4 Pa, a sharp switch that can itself start or stop the growth. Only this cycle's own layers lend their curves, so another cycle on this face may crowd the same fragment differently. A molecule that may lie on top of the layer takes almost no room, so one that evaporates slowly can pile up past a layer. A metal complex's saddle is raised as its reactants are, and any other by the mean of its two sides. There are no hydrogen bonds between unlike species, so NH3 and H2O are hindered too much. In 5678 of our rev-vdW-DF2 calculations of a fragment or a saddle in a layer of another, made after this rule was chosen, the mean rise was 0.52 eV, and 0.80 eV by this rule, whose mean error was 0.50 eV (77% of the rises' mean size). 40% of those layers were of O, CO, Cl or F, and 75% on pure metals. A full layer can jam, since a step's products need their whole size in it, which can give a false lack of growth. Growth can be very sensitive to those sizes: making one residue 7% smaller cut one cycle's a hundredfold, and giving fragments that differ only in H their own sizes, in place of one, moved some onsets by over 200 K, in several functionals alike. The model also assumes that H crowds only H, that bare metal atoms crowd only each other, that a co-reactant's own O, N, halogen, Si, B, Al or Zn species crowd only each other (but for O beside a halide or oxide precursor), and that all the rest crowd each other. In DFT's layers those groups do crowd each other. The assumption stands in for a real layer's defects and for reactions on top of it, so the groups' amounts can add up to more than a real face holds. One further run has a single group. Where a layer was calculated in two cells, and its lone fragment binds more strongly in the wider one than in the narrower, that gain is left out, as is any smaller repulsion."}, "checks_against_measurements": ["This model missed our pass mark against published processes (70% of each outcome right, and temperatures within 50 K, better than guessing their median and 75% in order). So did an earlier version, whose cases guided its changes. It ran at its own doses, on flat faces, and is fitted to no case, but wasn't built blind to any. Growth counted, self-limited or not, at any temperature that the paper tried, unless one foreign solid stayed favoured. The figures are rev-vdW-DF2's. Its new cases are too few for a pass. Of 6 processes that grew the metal, it grew it in 3, but all of those are just old cases with one more dose. In 6 that grew an oxide or a nitride, it grew no metal, but nothing else either. For 7 precursors, its temperatures of decomposition were a mean 219 K from the published ones (42% of the absolute temperature; +162 K with its sign), or 120 K (23%; +40 K) if their carbon can become graphite, against 85 K for guessing their median. Many of the published ones are only upper bounds, and one is disputed. On the old cases, which are no test of the changes, it grew the metal in 19 of the 24 that did (RPBE in 4, and rev-vdW-DF2 in 2 if every adsorbate crowds every other), and wrongly in 3 of the 11 that didn't. It was off by 78 K (16%; +58 K) in 18 lowest reported temperatures of growth, against 47 K for guessing, and by 267 K (50%; +255 K) in 8 of decomposition, or 126 K (24%; +37 K) with graphite, against 86 K. Temperatures outside 50 to 650 °C count as those ends, and without graphite 9 of the 15 precursors didn't decompose below 650 °C. Most of the processes that grew the metal burn the ligands of Ru, Rh or Ir, and none confirms the model's growth from a chloride, or of a silicide or an aluminide.", "The model also missed our pass mark on published processes for Co, Cu, Ni, Pt, W and four nitrides, with no silicide or aluminide among them. They were listed beforehand, but the model was then changed after runs on closely related cycles, and a few weren't calculated. In rev-vdW-DF2 it grew the metal in 13 of 15 that did (7 if every adsorbate crowds every other, and 4 in RPBE), though two of those were only a Cu precursor's own decomposition. The count stayed at 13 until more of nitrogen's steps were added, which made it 14, but that came after these results had been seen, so the gain is no test. It grew the metal in just 2 of 12 more that had been set aside as poorer tests. It grew a conducting nitride in 2 of 10 that did, and only from 450 °C. Of 28 that gave an oxide, another nitride or nothing, it wrongly grew the conductor in 11 (4 with that crowding), and nothing in 14. With O₂ or O₃ as the only co-reactant, all 12 processes of Co, Cu, Ni and W really gave oxides, but it gave the metal in 7. It was off by a mean 122 K (23% of the absolute temperature; +89 K with its sign) in 11 lowest reported temperatures of growth, most of all on the nitrides, against 79 K for guessing their median. In 11 temperatures of decomposition, many only bounds and none on Cu or Ni, it was off by 264 K (51%; +264 K), or 135 K (26%; +84 K) with graphite, against 66 K. Those figures count as 650 °C the 2 that didn't grow below that, and the 7 that didn't decompose (1 with graphite).", "Against the tabulated enthalpies of 26 whole reactions of 12 precursors (halides, carbonyls and RuO₄), for each molecule of precursor, the mean absolute error was 1.57 eV (47% of the mean size) in rev-vdW-DF2, 1.59 (47%) in r²SCAN+rVV10, 1.94 (57%) in optB88-vdW and 1.76 (52%) in RPBE. Every one was too far uphill in every method, so the methods' spread doesn't show this error. VASP repeated three of them in all but RPBE, and was a further 0.05 to 0.36 eV uphill (2% to 13% of the error). In rev-vdW-DF2, 93 differences between them of over 0.3 eV (5.1 on average) were 15% off, and 95% had the right sign. So rev-vdW-DF2 missed our pass mark (0.5 eV and 15%). For 3 that burn two precursors' ligands, the mean absolute error was 5.53 eV (8.9% of the mean size) in rev-vdW-DF2, 4.46 (7.1%) in r²SCAN+rVV10, 5.67 (9.1%) in optB88-vdW and 4.88 (7.8%) in RPBE. So rev-vdW-DF2 missed our pass mark (the same).", "Against 15 barriers of small molecules on Ru, Rh, Ir and NiAl, derived from measurements (three are those of functionals that match molecular beams, one of them RPBE), the mean absolute error was 0.41 eV (46% of the mean size) in rev-vdW-DF2, 0.50 (55%) in r²SCAN+rVV10, 0.35 (39%) in optB88-vdW and 0.16 (18%) in RPBE. On average rev-vdW-DF2 put the 7 from the gas 0.56 eV (77%) too low, the 5 splittings on the surface 0.29 eV (31%) too low and the 3 recombinations 0.28 eV (22%) too high. In rev-vdW-DF2, 29 differences between them of over 0.2 eV (0.87 on average) were 58% off, and 86% had the right sign. So rev-vdW-DF2 missed our pass mark (0.2 eV and 25%, with differences under 50% off and 85% right in sign). RPBE met it. Trends between faces are barely tested. No measured case had a halogen, a precursor or a large ligand, or was on Mo or a silicide.", "Against 9 binding energies of H, O and small molecules on Ru, Rh and Ir, derived from measurements, the mean absolute error was 0.33 eV (29% of the mean size) in rev-vdW-DF2, 0.49 (43%) in r²SCAN+rVV10, 0.33 (29%) in optB88-vdW and 0.29 (25%) in RPBE. In rev-vdW-DF2, all of them were too strong. RPBE's error is mostly that of NH₃ and two alkanes, which it binds too weakly or not at all. In rev-vdW-DF2, 7 differences between them of over 0.2 eV (0.61 on average) were 25% off, and 100% had the right sign. So rev-vdW-DF2 missed our pass mark (0.2 eV and 25%, with differences under 50% off and 85% right in sign). Trends between faces are barely tested. No measured case had a halogen, a precursor or a large ligand, or was on Mo or a compound."], "this_network": {"fragments": 56, "steps": {"with a saddle": 73, "with no saddle on their lowest proposed path": 4, "with an estimated top": 1, "dropped, since a fragment of theirs falls apart by itself": 1}, "layers": 11}, "how_steps_are_given": "Each functional's list is the reaction energy and the barrier (electronic, in eV), and log10 of the rate constant per second at 200, 300 and 400 °C. All are for the bare face, and count from reactants that lie apart, so crowding changes them. A rate is the constant times each reactant's coverage, and a landing's is for one site at its dose's pressure. The bonds and the prefactor are rev-vdW-DF2's, and the prefactor goes with the electronic barrier at 300 °C. The lists of fastest steps rank only scissions, chosen transfers and desorption, and not additions or most other reverse steps, which may be faster.", "cycle": {"simulation": "rev-vdW-DF2's at 150 °C", "outcome": "the cycles deposit an excess of the co-reactant's metal, off the film's composition; the co-reactant by itself, from the clean face, goes on depositing its own metal", "its last cycle's balance for each Zr atom, to two figures, without traces but with side reactions, which an endless supply of gas can make huge": "4200 Al(CH3CH(CH2)CH3)3(g) + ZrCl4(g) → ZrAl3(s) + 4200 Al(s) + 4 Al(CH3CH(CH2)CH3)2Cl(g) + 0.49 CH3CH(CH3)CH3(g) + 13000 CH3C(CH2)CH3(g) + 6300 H2(g)", "route": "One closed route along that cycle's net flows, for one unit of ZrAl3. Others run beside it, so its net reaction needn't be the balance.", "net": {"reaction": "7 Al(CH3CH(CH2)CH3)3(g) + ZrCl4(g) → ZrAl3(s) + 4 Al(CH3CH(CH2)CH3)2Cl(g) + 13 CH3C(CH2)CH3(g) + 13/2 H2(g)", "electronic energy, and free energy at 200, 300 and 400 °C with each gas at 1 bar, in eV": {"rev-vdW-DF2": [7.74, -5.11, -7.4, -9.7], "r²SCAN+rVV10": [8.9, -3.95, -6.24, -8.54], "optB88-vdW": [8.34, -4.51, -6.8, -9.1], "RPBE": [4.81, -8.04, -10.33, -12.63]}, "agreement": "The functionals agree on the sign at 300 °C, where they differ by up to 4.09 eV, or 53% of its mean size."}, "doses": [{"dose": "ZrCl4", "sum": "ZrCl4(g) → ZrCl4*", "steps": [{"step": "ZrCl4(g) → ZrCl4*", "rev-vdW-DF2": [-2.44, 0.0, 3.7, 3.7, 3.6], "r²SCAN+rVV10": [-2.6, 0.0, 3.7, 3.7, 3.6], "optB88-vdW": [-2.44, 0.0, 3.7, 3.7, 3.6], "RPBE": [-1.11, 0.0, 3.7, 3.7, 3.6]}]}, {"dose": "Al(CH3CH(CH2)CH3)3", "sum": "7 Al(CH3CH(CH2)CH3)3(g) + ZrCl4* → ZrAl3(s) + 4 Al(CH3CH(CH2)CH3)2Cl(g) + 13 CH3C(CH2)CH3(g) + 13/2 H2(g)", "steps": [{"step": "Al(CH3CH(CH2)CH3)3(g) → Al(CH3CH(CH2)CH3)* + 2 CH3CH(CH2)CH3*", "times": "7", "note": "No minimum was found for Al(CH3CH(CH2)CH3)3*, whose pieces stand for it.", "rev-vdW-DF2": [-1.81, 0.0, 4.8, 4.7, 4.7], "r²SCAN+rVV10": [-1.8, 0.0, 4.8, 4.7, 4.7], "optB88-vdW": [-1.82, 0.0, 4.8, 4.7, 4.7], "RPBE": [-0.52, 0.0, 4.8, 4.7, 4.2]}, {"step": "Al(CH3CH(CH2)CH3)* → Al* + CH3CH(CH2)CH3*", "times": "3", "rev-vdW-DF2": [0.05, 0.84, 3.9, 5.4, 6.5], "r²SCAN+rVV10": [0.07, 0.84, 3.9, 5.4, 6.5], "optB88-vdW": [0.05, 0.87, 3.5, 5.1, 6.2], "RPBE": [0.09, 0.85, 3.8, 5.3, 6.4], "bonds_at_the_saddle": "Al–C 2.17 Å", "log10_prefactor": 12.8}, {"step": "ZrCl4* → ZrCl3* + Cl*", "rev-vdW-DF2": [0.47, 0.97, 3.2, 5.0, 6.2], "r²SCAN+rVV10": [0.55, 1.13, 1.5, 3.6, 5.1], "optB88-vdW": [0.49, 0.95, 3.4, 5.1, 6.4], "RPBE": [0.35, 0.81, 4.9, 6.4, 7.5], "bonds_at_the_saddle": "Zr–Cl 5.70 Å", "log10_prefactor": 13.5}, {"step": "CH3CH(CH2)CH3* → CH3C(CH2)CH3* + H*", "times": "13", "rev-vdW-DF2": [0.12, 0.92, 4.3, 5.8, 6.8], "r²SCAN+rVV10": [0.18, 0.95, 4.0, 5.5, 6.6], "optB88-vdW": [0.1, 0.98, 3.6, 5.2, 6.3], "RPBE": [0.35, 1.18, 1.6, 3.5, 4.9], "bonds_at_the_saddle": "C–H 1.64 Å", "log10_prefactor": 13.8}, {"step": "CH3C(CH2)CH3* → CH3C(CH2)CH3(g)", "times": "13", "rev-vdW-DF2": [0.89, 0.89, 8.5, 10.0, 11.1], "r²SCAN+rVV10": [0.87, 0.87, 8.6, 10.1, 11.2], "optB88-vdW": [0.96, 0.96, 7.7, 9.4, 10.6], "RPBE": [0.07, 0.07, 13.0, 13.1, 13.1], "log10_prefactor": 17.8}, {"step": "ZrCl3* → ZrCl2* + Cl*", "rev-vdW-DF2": [-0.16, 0.39, 8.4, 9.1, 9.6], "r²SCAN+rVV10": [-0.21, 0.43, 8.0, 8.8, 9.3], "optB88-vdW": [-0.16, 0.39, 8.4, 9.2, 9.7], "RPBE": [-0.35, 0.36, 8.7, 9.4, 9.8], "bonds_at_the_saddle": "Zr–Cl 3.37 Å", "log10_prefactor": 12.5}, {"step": "ZrCl2* → ZrCl* + Cl*", "rev-vdW-DF2": [0.1, 0.7, 5.1, 6.4, 7.3], "r²SCAN+rVV10": [0.11, 0.77, 4.4, 5.8, 6.8], "optB88-vdW": [0.1, 0.69, 5.2, 6.5, 7.4], "RPBE": [0.0, 0.65, 5.7, 6.9, 7.7], "bonds_at_the_saddle": "Zr–Cl 3.36 Å", "log10_prefactor": 12.6}, {"step": "ZrCl* → Zr* + Cl*", "rev-vdW-DF2": [0.76, 1.24, -0.8, 1.5, 3.1], "r²SCAN+rVV10": [0.78, 1.34, -1.9, 0.6, 2.3], "optB88-vdW": [0.79, 1.25, -0.9, 1.4, 3.0], "RPBE": [0.86, 1.34, -1.9, 0.6, 2.4], "bonds_at_the_saddle": "Zr–Cl 3.53 Å", "log10_prefactor": 12.4}, {"step": "Al(CH3CH(CH2)CH3)* + Cl* → Al(CH3CH(CH2)CH3)Cl*", "times": "4", "rev-vdW-DF2": [-0.03, 0.1, 11.5, 11.7, 11.8], "r²SCAN+rVV10": [-0.03, 0.12, 11.4, 11.6, 11.7], "optB88-vdW": [-0.06, 0.07, 11.9, 12.0, 12.1], "RPBE": [0.04, 0.16, 10.9, 11.2, 11.4], "bonds_at_the_saddle": "Al–Cl 3.19 Å", "log10_prefactor": 12.6}, {"step": "Al(CH3CH(CH2)CH3)Cl* + CH3CH(CH2)CH3* → Al(CH3CH(CH2)CH3)2Cl*", "times": "4", "note": "Its lowest proposed path had no saddle. Any further barrier is the height of a pose on that path over the lowest one.", "rev-vdW-DF2": [0.24, 0.24, 9.0, 9.6, 9.9], "r²SCAN+rVV10": [0.15, 0.15, 9.9, 10.3, 10.4], "optB88-vdW": [0.23, 0.23, 9.1, 9.7, 9.9], "RPBE": [0.52, 0.52, 6.0, 7.0, 7.7], "log10_prefactor": 11.7}, {"step": "Al(CH3CH(CH2)CH3)2Cl* → Al(CH3CH(CH2)CH3)2Cl(g)", "times": "4", "rev-vdW-DF2": [1.65, 1.65, 1.9, 4.9, 6.9], "r²SCAN+rVV10": [1.77, 1.77, 0.7, 3.8, 6.0], "optB88-vdW": [1.67, 1.67, 1.7, 4.7, 6.7], "RPBE": [0.16, 0.16, 13.0, 13.1, 13.1], "log10_prefactor": 19.4}, {"step": "2 H* → H2*", "times": "13/2", "note": "Its top is the highest of several saddles.", "rev-vdW-DF2": [0.5, 1.0, 2.9, 4.7, 6.0], "r²SCAN+rVV10": [0.6, 1.1, 1.8, 3.8, 5.2], "optB88-vdW": [0.48, 1.07, 2.1, 4.1, 5.5], "RPBE": [0.38, 1.03, 2.6, 4.5, 5.8], "bonds_at_the_saddle": "H–H 1.08 Å", "log10_prefactor": 13.5}, {"step": "H2* → H2(g)", "times": "13/2", "rev-vdW-DF2": [0.06, 0.06, 11.4, 11.4, 11.3], "r²SCAN+rVV10": [0.05, 0.05, 11.5, 11.4, 11.4], "optB88-vdW": [0.07, 0.07, 11.3, 11.3, 11.2], "RPBE": [-0.01, 0.0, 12.1, 11.9, 11.8], "log10_prefactor": 11.9}, {"step": "Zr* → Zr(s)", "reaction_energy_eV": {"rev-vdW-DF2": -0.55, "r²SCAN+rVV10": -0.43, "optB88-vdW": -0.56, "RPBE": -0.34}}, {"step": "1/3 Zr(s) + Al* → 1/3 ZrAl3(s)", "times": "3", "reaction_energy_eV": {"rev-vdW-DF2": -0.68, "r²SCAN+rVV10": -0.76, "optB88-vdW": -0.66, "RPBE": -0.64}}]}]}, "competing_reactions": {"fastest_steps_of_each_reactant_and_ligand": {"ZrCl4*": [{"step": "ZrCl4* → ZrCl3* + Cl*", "values": "as above"}, {"step": "Al(CH3CH(CH2)CH3)2* + ZrCl4* → Al(CH3CH(CH2)CH3)2Cl* + ZrCl3*", "note": "In DFT further bonds parted beyond its top.", "rev-vdW-DF2": [0.6, 1.5, 3.5, 4.8], "r²SCAN+rVV10": [0.64, 1.12, 0.7, 2.8, 4.2], "optB88-vdW": [0.58, 0.99, 2.1, 3.9, 5.2], "RPBE": [0.59, 1.1, 0.9, 2.9, 4.4], "bonds_at_the_saddle": "Zr–Cl 3.45 Å, Al–Cl 3.52 Å", "log10_prefactor": 12.7}, {"step": "ZrCl4* + Al* → ZrCl3* + AlCl*", "note": "Its top is the highest of several saddles.", "rev-vdW-DF2": [0.82, 1.06, 1.4, 3.3, 4.7], "r²SCAN+rVV10": [0.84, 1.14, 0.4, 2.6, 4.1], "optB88-vdW": [0.82, 1.5, 3.4, 4.8], "RPBE": [0.59, 0.99, 2.1, 3.9, 5.2], "bonds_at_the_saddle": "Zr–Cl 3.28 Å, Cl–Al 2.17 Å", "log10_prefactor": 12.6}, {"step": "ZrCl4* → ZrCl4(g)", "rev-vdW-DF2": [2.44, 2.44, -7.7, -3.3, -0.3], "r²SCAN+rVV10": [2.6, 2.6, -9.4, -4.8, -1.6], "optB88-vdW": [2.44, 2.44, -7.7, -3.3, -0.3], "RPBE": [1.11, 1.11, 6.5, 8.4, 9.7], "log10_prefactor": 18.1}], "CH3CH(CH2)CH3*": [{"step": "CH3CH(CH2)CH3* → CH3C(CH2)CH3* + H*", "values": "as above"}]}, "the_precursor_alone": {"about": "One dose and purge of the precursor on the clean face at 400 °C, in rev-vdW-DF2's simulation.", "gases_given_off_less_taken_up_per_nm2": {"AlCl3(g)": 1.3, "ZrCl4(g)": -1.3, "AlCl(g)": 0.34}, "left_on_each_nm2": {"Cl*": 0.81}, "one_of_its_routes": "17/9 ZrAl3(s) + ZrCl4(g) → 13/9 Zr2Al3(s) + 4/3 AlCl3(g)", "steps": [{"step": "ZrCl4(g) → ZrCl4*", "values": "as above"}, {"step": "ZrCl4* → ZrCl3* + Cl*", "values": "as above"}, {"step": "ZrCl3* → ZrCl2* + Cl*", "values": "as above"}, {"step": "ZrCl2* → ZrCl* + Cl*", "values": "as above"}, {"step": "ZrCl* → Zr* + Cl*", "values": "as above"}, {"step": "Zr* → Zr(s)", "values": "as above"}, {"step": "2/3 ZrAl3(s) → 1/3 Zr2Al3(s) + Al*", "times": "17/6", "reaction_energy_eV": {"rev-vdW-DF2": 0.47, "r²SCAN+rVV10": 0.51, "optB88-vdW": 0.44, "RPBE": 0.42}}, {"step": "2/3 Zr(s) + Al* → 1/3 Zr2Al3(s)", "times": "3/2", "reaction_energy_eV": {"rev-vdW-DF2": -0.89, "r²SCAN+rVV10": -1.02, "optB88-vdW": -0.87, "RPBE": -0.86}}, {"step": "Al* + Cl* → AlCl*", "times": "4/3", "rev-vdW-DF2": [0.34, 0.62, 6.2, 7.3, 8.1], "r²SCAN+rVV10": [0.29, 0.7, 5.2, 6.5, 7.5], "optB88-vdW": [0.33, 0.59, 6.4, 7.5, 8.3], "RPBE": [0.24, 0.61, 6.2, 7.4, 8.2], "bonds_at_the_saddle": "Al–Cl 2.81 Å", "log10_prefactor": 12.7}, {"step": "AlCl* + Cl* → AlCl2*", "times": "4/3", "rev-vdW-DF2": [-0.1, 0.17, 10.8, 11.2, 11.4], "r²SCAN+rVV10": [-0.02, 0.27, 9.8, 10.3, 10.6], "optB88-vdW": [-0.12, 0.15, 11.0, 11.3, 11.5], "RPBE": [-0.02, 0.21, 10.3, 10.8, 11.0], "bonds_at_the_saddle": "Al–Cl 3.08 Å", "log10_prefactor": 12.6}, {"step": "AlCl2* + Cl* → AlCl3*", "times": "4/3", "rev-vdW-DF2": [0.02, 0.16, 10.7, 11.0, 11.2], "r²SCAN+rVV10": [-0.03, 0.16, 10.6, 10.9, 11.1], "optB88-vdW": [-0.02, 0.15, 10.8, 11.1, 11.3], "RPBE": [0.08, 0.23, 9.9, 10.3, 10.6], "bonds_at_the_saddle": "Al–Cl 2.97 Å", "log10_prefactor": 12.4}, {"step": "AlCl3* → AlCl3(g)", "times": "4/3", "rev-vdW-DF2": [2.21, 2.21, -6.4, -2.5, 0.3], "r²SCAN+rVV10": [2.31, 2.31, -7.4, -3.3, -0.4], "optB88-vdW": [2.2, 2.2, -6.2, -2.3, 0.4], "RPBE": [1.38, 1.38, 2.5, 4.9, 6.5], "log10_prefactor": 17.0}]}, "by_thermodynamics": {"about": "Each reactant's most favourable overall reaction by itself or with the film, whatever its rate, among the calculated solids and this network's gases, by rev-vdW-DF2's free energy at 300 °C.", "ZrCl4": "none", "Al(CH3CH(CH2)CH3)3": {"reaction": "45/13 ZrAl3(s) + Al(CH3CH(CH2)CH3)3(g) → 37/13 Al4C3(s) + 45/13 ZrC(s) + 27/2 H2(g)", "electronic energy, and free energy at 200, 300 and 400 °C with each gas at 1 bar, in eV": {"rev-vdW-DF2": [0.77, -8.76, -10.1, -11.49], "r²SCAN+rVV10": [0.85, -8.68, -10.02, -11.41], "optB88-vdW": [-0.81, -10.34, -11.68, -13.07], "RPBE": [4.98, -4.55, -5.89, -7.28]}, "agreement": "The functionals agree on the sign at 300 °C, where they differ by up to 5.79 eV, or 61% of its mean size."}}, "decomposition_in_the_gas": {"method": "Single points in Gaussian bases in our DFT code, on PBE0-D3(BJ) structures, for the single steps that a search with the learned potential OrbMol-v2 found likeliest. Saddles have transition-state theory's rates, and bonds that break without one a ceiling, from rejoining at every collision. The rates are for 10 Pa of the vapour in 100 Pa of N2, and are forward ones alone, so less is lost where the products rejoin. Surfaces, chains and routes of several steps aren't counted, and can be far faster. Against 5 measured rates of silanes' and aluminium alkyls' eliminations at high pressure, the rates were off by a mean factor of 18.1 in ωB97M-V, 19.8 in PBE0-D3(BJ) and 86.0 in r²SCAN-D4. As free-energy barriers, in ωB97M-V, 8 differences between them of over 0.2 eV (0.68 on average) were 29% off, and 100% had the right sign. So ωB97M-V missed our pass mark (tenfold, with differences under 50% off and 85% right in sign). No transition metal's rate was checked, nor the slowing at low pressure. These rates aren't in the simulation.", "ZrCl4": {"fastest_at_400_°C": "ZrCl4 → ZrCl3 + Cl", "log10 of a ceiling on the calculated channels' forward rate per second at 200, 300 and 400 °C": {"ωB97M-V": [-35.0, -26.0, -19.9], "PBE0-D3(BJ)": [-35.0, -26.1, -19.9], "r²SCAN-D4": [-35.9, -26.8, -20.5], "ωB97M(2)": [-35.0, -26.0, -19.9], "CCSD(T)": [-34.6, -25.7, -19.7]}}, "Al(CH3CH(CH2)CH3)3": {"fastest_at_400_°C": "Al(CH3CH(CH2)CH3)3 → AlH(CH3CH(CH2)CH3)2 + CH3C(CH2)CH3", "doubts": ["Some of these results are doubtful; see the notes after them."], "log10 of the calculated channels' forward rate per second at 200, 300 and 400 °C": {"ωB97M-V": [1.4, 3.6, 5.1], "PBE0-D3(BJ)": [2.2, 4.3, 5.7], "r²SCAN-D4": [3.6, 5.4, 6.4], "ωB97M(2)": [1.1, 3.3, 4.9], "CCSD(T)": [1.1, 3.3, 4.9]}, "notes_on_the_results": {"doubts": ["This molecule is one of the check's. At 140 °C and high pressure, ωB97M-V's rate for single molecules is 280 times too fast."]}}}}, "simulated_growth": {"about": "Simulated every 25 °C. Growth is the metal's atoms a nm² in the last cycle, and counts from 0.15. It's unlimited, as in chemical vapour deposition, if it's over 30 or if a dose of the precursor by itself still deposits over a quarter as much after 200 to 1,900 s of it, on the shared steps, which lack any traps or routes that this cycle's add. That deposit may then still be changing, by tenfold or more. What one reactant deposits otherwise is named at about that share, and etching is a net loss of the metal. Such rates assume an endless supply of gas. Self-limited growth needn't be saturated, since the cycle may clear the residues that stop a reactant by itself. A window is where growth is self-limited, the metal's share of the deposit is within 9 at.% of the film's, the precursor doesn't go on depositing with its residues, and no foreign solid is named. One is named only if it's favoured at the end of every dose (in unlimited growth, of the precursor's), among the elements and the incomplete set of compounds, nearly all binary, that were calculated. The face also has to hold over one atom a nm² of each of its foreign elements, even if only in whole ligands, so a solid may be favoured within a window too. Of several, the one that gains most for each of its atoms is named, though another may be more stable. All four functionals put every checked deposition from a halide, a carbonyl or RuO4 too far uphill, by about half of its enthalpy's mean size, so a lack of growth, or etching, may be false even where they agree.", "doubt": "In rev-vdW-DF2 at 300 to 400 °C a dose converts or removes nearly all of the main solid in the one layer within reach, so with a deeper reach it might go on.", "rev-vdW-DF2": {"outcomes": {"50 to 75 °C": "no growth of ZrAl3; the co-reactant by itself, from the clean face, goes on depositing its own metal", "100 to 125 °C": "the cycles deposit an excess of the co-reactant's metal; the co-reactant by itself, from the clean face, goes on depositing its own metal", "150 to 275 °C": "the cycles deposit an excess of the co-reactant's metal, off the film's composition; the co-reactant by itself, from the clean face, goes on depositing its own metal", "300 to 650 °C": "the cycles deposit an excess of the co-reactant's metal, off the film's composition; a dose converts or removes nearly all of the main solid within reach, so the amounts may depend on that assumed depth; the co-reactant by itself, from the clean face, goes on depositing its own metal"}, "°C": [100, 150, 200, 250, 300, 350, 400], "Zr in a cycle": [0.0053, 0.39, 2.5, 3.8, 3.8, 5.5, 6.7], "Al in a cycle": [2.8, 1600, 59000, 520000, 2800000, 7500000, 7200000], "Zr from the precursor alone": [0, 0, 0, 0, 0, 0, 0], "atoms from Al(CH3CH(CH2)CH3)3 alone, in one dose after a long exposure of the clean face": [280, 6300, 72000, 530000, 2800000, 7500000, 7200000], "at_75_°C_where_the_cycles_give_no_growth": {"left_on_each_nm2": {"Al*": 9.3, "ZrCl*": 5.0, "Al(CH3CH(CH2)CH3)*": 3.1, "H*": 0.63}, "most_limiting_step": "ZrCl* → Zr* + Cl*, in the dose and purge of Al(CH3CH(CH2)CH3)3. Its barrier on the bare face is 1.24 eV. Made ten times faster both ways, it raises the growth a few cycles later from 0.00033 to 0.0032, the most of 14 tried that pile up no residue. Over the last 20 of 200 more cycles the mean growth is 0.0032 with that haste, and 0.00033 without. It makes a bare adatom, which real growth may not need."}}, "r²SCAN+rVV10": {"outcomes": {"50 to 100 °C": "no growth of ZrAl3; the co-reactant by itself, from the clean face, goes on depositing its own metal", "125 to 150 °C": "the cycles deposit an excess of the co-reactant's metal; the co-reactant by itself, from the clean face, goes on depositing its own metal", "175 to 325 °C": "the cycles deposit an excess of the co-reactant's metal, off the film's composition; the co-reactant by itself, from the clean face, goes on depositing its own metal", "350 to 650 °C": "the cycles deposit an excess of the co-reactant's metal, off the film's composition; a dose converts or removes nearly all of the main solid within reach, so the amounts may depend on that assumed depth; the co-reactant by itself, from the clean face, goes on depositing its own metal"}, "°C": [100, 150, 200, 250, 300, 350, 400], "Zr in a cycle": [0, 0.028, 0.86, 2.8, 3.6, 4.3, 6.3], "Al in a cycle": [0.069, 63, 8800, 160000, 1100000, 4700000, 7200000], "Zr from the precursor alone": [0, 0, 0, 0, 0, 0, 0], "atoms from Al(CH3CH(CH2)CH3)3 alone, in one dose after a long exposure of the clean face": [55, 1500, 21000, 180000, 1100000, 4700000, 7200000], "at_100_°C_where_the_cycles_give_no_growth": {"left_on_each_nm2": {"ZrCl*": 5.0, "Al*": 4.1, "Al(CH3CH(CH2)CH3)*": 2.8, "H*": 1.2}, "most_limiting_step": "ZrCl* → Zr* + Cl*, in the dose and purge of Al(CH3CH(CH2)CH3)3. Its barrier on the bare face is 1.34 eV. Made ten times faster both ways, it raises the growth a few cycles later from 0.00021 to 0.0021, the most of 13 tried that pile up no residue. Over the last 20 of 200 more cycles the mean growth is 0.0021 with that haste, and 0.00021 without. It makes a bare adatom, which real growth may not need."}}, "optB88-vdW": {"outcomes": {"50 °C": "no growth of ZrAl3, with solid ZrH2 favoured; the co-reactant by itself, from the clean face, goes on depositing its own metal", "75 to 100 °C": "no growth of ZrAl3; the co-reactant by itself, from the clean face, goes on depositing its own metal", "125 °C": "the cycles deposit an excess of the co-reactant's metal; the co-reactant by itself, from the clean face, goes on depositing its own metal", "150 to 275 °C": "the cycles deposit an excess of the co-reactant's metal, off the film's composition; the co-reactant by itself, from the clean face, goes on depositing its own metal", "300 to 625 °C": "the cycles deposit an excess of the co-reactant's metal, off the film's composition; a dose converts or removes nearly all of the main solid within reach, so the amounts may depend on that assumed depth; the co-reactant by itself, from the clean face, goes on depositing its own metal", "650 °C": "the cycles deposit an excess of the co-reactant's metal; a dose converts or removes nearly all of the main solid within reach, so the amounts may depend on that assumed depth; the co-reactant by itself, from the clean face, goes on depositing its own metal"}, "°C": [100, 150, 200, 250, 300, 350, 400], "Zr in a cycle": [0, 0.3, 2.4, 4.1, 5.2, 5.5, 6.3], "Al in a cycle": [0.22, 200, 11000, 120000, 720000, 3200000, 7200000], "Zr from the precursor alone": [0, 0, 0, -0.0052, 0, 0, 0], "atoms from Al(CH3CH(CH2)CH3)3 alone, in one dose after a long exposure of the clean face": [42, 1100, 15000, 120000, 720000, 3200000, 7200000], "at_100_°C_where_the_cycles_give_no_growth": {"left_on_each_nm2": {"Al*": 13, "ZrCl*": 5.0, "Al(CH3CH(CH2)CH3)*": 3.0, "H*": 1.2}, "most_limiting_step": "ZrCl* → Zr* + Cl*, in the dose and purge of Al(CH3CH(CH2)CH3)3. Its barrier on the bare face is 1.25 eV. Made ten times faster both ways, it raises the growth a few cycles later from 0.0035 to 0.035, the most of 13 tried that pile up no residue. Over the last 20 of 200 more cycles the mean growth is 0.035 with that haste, and 0.0035 without. It makes a bare adatom, which real growth may not need."}}, "RPBE": {"outcomes": {"50 to 125 °C": "no growth of ZrAl3", "150 to 175 °C": "no growth of ZrAl3; the co-reactant by itself, from the clean face, goes on depositing its own metal", "200 °C": "growth; the co-reactant by itself, from the clean face, goes on depositing its own metal", "225 to 250 °C": "growth, off the film's composition; the co-reactant by itself, from the clean face, goes on depositing its own metal", "275 °C": "the cycles deposit an excess of the co-reactant's metal, off the film's composition; the co-reactant by itself, from the clean face, goes on depositing its own metal", "300 to 550 °C": "the cycles deposit an excess of the co-reactant's metal, off the film's composition; a dose converts or removes nearly all of the main solid within reach, so the amounts may depend on that assumed depth; the co-reactant by itself, from the clean face, goes on depositing its own metal", "575 to 650 °C": "the cycles deposit an excess of the co-reactant's metal; a dose converts or removes nearly all of the main solid within reach, so the amounts may depend on that assumed depth; the co-reactant by itself, from the clean face, goes on depositing its own metal"}, "°C": [100, 150, 200, 250, 300, 350, 400], "Zr in a cycle": [0, 0.016, 0.28, 1.5, 4.8, 6.0, 5.4], "Al in a cycle": [0, 0.048, 1.4, 21, 130, 600, 2200], "Zr from the precursor alone": [0, 0, 0, 0, 0, -0.0077, "etches all within reach"], "atoms from Al(CH3CH(CH2)CH3)3 alone, in one dose after a long exposure of the clean face": [0, 0.21, 2.8, 23, 140, 600, 2200], "still_changing_in_the_last_cycle": "125 °C", "at_175_°C_where_the_cycles_give_no_growth": {"left_on_each_nm2": {"Al*": 10, "ZrCl*": 1.5}, "most_limiting_step": "ZrCl* → Zr* + Cl*, in the dose and purge of Al(CH3CH(CH2)CH3)3. Its barrier on the bare face is 1.34 eV. Made ten times faster both ways, it raises the growth a few cycles later from 0.071 to 0.19, the most of 12 tried that pile up no residue. Over the last 20 of 200 more cycles the mean growth is 0.2 with that haste, and 0.071 without. It makes a bare adatom, which real growth may not need."}}, "rev-vdW-DF2, if every adsorbate crowds every other": {"50 to 125 °C": "no growth of ZrAl3; the co-reactant by itself, from the clean face, goes on depositing its own metal", "150 to 325 °C": "the cycles deposit an excess of the co-reactant's metal, off the film's composition; the co-reactant by itself, from the clean face, goes on depositing its own metal", "350 to 650 °C": "the cycles deposit an excess of the co-reactant's metal, off the film's composition; a dose converts or removes nearly all of the main solid within reach, so the amounts may depend on that assumed depth; the co-reactant by itself, from the clean face, goes on depositing its own metal"}, "rev-vdW-DF2, if a metal atom can join or leave the film with one halogen, as at a kink": {"50 °C": "growth, with solid ZrH2 favoured; the co-reactant by itself, from the clean face, goes on depositing its own metal", "75 °C": "growth, off the film's composition; the co-reactant by itself, from the clean face, goes on depositing its own metal", "100 to 125 °C": "the cycles deposit an excess of the co-reactant's metal, off the film's composition; the co-reactant by itself, from the clean face, goes on depositing its own metal", "150 to 650 °C": "the cycles deposit an excess of the co-reactant's metal, off the film's composition; a dose converts or removes nearly all of the main solid within reach, so the amounts may depend on that assumed depth; the co-reactant by itself, from the clean face, goes on depositing its own metal"}}, "one_simulated_cycle": {"about": "Cycle 21 of rev-vdW-DF2's simulation at 150 °C, on each nm². Only the largest amounts are given.", "doses": [{"dose": "ZrCl4", "gases_given_off_less_taken_up": {"ZrCl4(g)": -0.39, "H2(g)": 0.011}, "left_after_its_purge": {"Al*": 9.7, "ZrCl*": 3.3, "ZrCl2*": 1.1, "ZrCl4*": 0.092}, "change_in_solids": {"Al(s)": -0.28, "ZrAl3(s)": 0.11}}, {"dose": "Al(CH3CH(CH2)CH3)3", "gases_given_off_less_taken_up": {"CH3C(CH2)CH3(g)": 5000, "H2(g)": 2500, "Al(CH3CH(CH2)CH3)3(g)": -1600, "Al(CH3CH(CH2)CH3)2Cl(g)": 1.6, "CH3CH(CH3)CH3(g)": 0.19}, "left_after_its_purge": {"Al*": 9.7, "ZrCl*": 4.1, "ZrCl2*": 0.089}, "change_in_solids": {"Al(s)": 1600, "ZrAl3(s)": 0.28}}]}, "simulated_window_up_to_400_°C": {"rev-vdW-DF2": "none", "r²SCAN+rVV10": "none", "optB88-vdW": "none", "RPBE": "none", "agreement": "No functional has one.", "rev-vdW-DF2, if every adsorbate crowds every other": "none", "rev-vdW-DF2, if a metal atom can join or leave the film with one halogen, as at a kink": "none"}}